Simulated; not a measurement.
{"formula": "Cs2HgTcCl6", "space_group": "R-3m", "property": "relaxed structure and formation energy", "method": {"name": "r²SCAN+rVV10", "program": "dft"}, "notes": ["A learned potential took the relaxation's first steps, and DFT finished it. No distortion of lower symmetry was looked for, except any that an order of spins or orbitals brings, so the crystal may be unstable against one.", "The values with spin–orbit coupling rest on a further run, with no atom moved and the spins started along c. All the others leave it out.", "The hull is built from a list of measured and predicted phases of these elements, in the same method. Most of those were relaxed by a learned potential and then loosely by DFT, which in a few left the potential's cell as it was.", "In our tests the cohesive energies of 22 transition metals missed by 0.4 eV per atom on average, and a compound carries its elements' errors in proportion.", "The density takes Tc's mass number as 98.", "A label such as Cs1 counts that element's sites, in the structure's order.", "The formation energy is relative to bcc Cs, solid Hg, hcp Tc and Cl₂ molecules.", "Our list of phases has no other structure of this formula, so none was compared.", "Technetium has no stable isotope, so this crystal is radioactive.", "Its gap is called direct or indirect in the zone of the magnetic cell, which is twice as large as the crystal's primitive cell and folds its bands.", "Without a U, the gap in r²SCAN+rVV10 of a compound with moments on an open d shell can be several times too narrow.", "r²SCAN+rVV10 can choose the wrong magnetic order, or give one to a crystal that really has none."], "values": {"formation_energy_eV_per_atom": -1.502, "energy_above_hull_meV_per_atom": 113, "cohesive_energy_eV_per_atom": 3.18, "band_gap_eV": 1.4, "gap_is_direct": true, "least_direct_gap_eV": 1.4, "density_g_per_cm3": 3.57, "volume_Å3_per_atom": 36.1, "magnetic_order": "antiferromagnetic", "kind_of_order_is_decided_in_this_method": true, "net_moment_μB_per_formula_unit": 0.0, "formation_energy_with_spin_orbit_eV_per_atom": -1.493, "band_gap_with_spin_orbit_eV": 1.39, "dimensions_of_bonding": 3, "is_polar": false, "nearest_neighbours_Å": {"Tc–Cl": 2.37, "Hg–Cl": 3.39, "Cs–Cl": 3.56}, "neighbours": {"Cs1 and Cs2": "9 Cl at 3.56 to 3.62 Å", "Hg": "6 Cl (3 at 3.39 and 3 at 3.51 Å)", "Tc1 and Tc2": "6 Cl at 2.37 Å [TcCl₆ octahedron]", "Cl1 and Cl2": "1 Tc at 2.37 Å, 1 Hg at 3.39 to 3.51 Å and 3 Cs at 3.56 to 3.62 Å"}, "lowest_mixture_of_other_formulas": [{"formula": "Cs2TcCl6", "space_group": "Fm-3m", "share_of_atoms": 0.9, "formation_energy_eV_per_atom": -1.794, "structure_is_from": "the Materials Project"}, {"formula": "Hg", "share_of_atoms": 0.1}], "energy_above_that_mixture_meV_per_atom": 113}, "structure": {"cell": {"a": 7.11, "c": 49.475}, "sites": [["Cs", "6c", 0, 0, 0.1353], ["Cs", "6c", 0, 0, 0.3032], ["Hg", "6c", 0, 0, 0.4136], ["Tc", "3a", 0, 0, 0], ["Tc", "3b", 0, 0, 0.5], ["Cl", "18h", 0.157, 0.843, 0.0276], ["Cl", "18h", 0.1579, 0.8421, 0.4727]], "relaxed_in": "r²SCAN+rVV10", "before_relaxation": {"source": "a calculated one from the Alexandria database", "space_group": "R-3m", "cell": {"a": 7.35, "c": 54.502}, "sites": [["Cs", "6c", 0, 0, 0.1399], ["Cs", "6c", 0, 0, 0.3073], ["Hg", "6c", 0, 0, 0.4136], ["Tc", "3a", 0, 0, 0], ["Tc", "3b", 0, 0, 0.5], ["Cl", "18h", 0.1526, 0.8474, 0.0253], ["Cl", "18h", 0.1528, 0.8472, 0.4748]]}}, "notes_on_the_results": {"notes": ["Through its 6 Cl, Hg shares a face with 1 Tc, and corners with 3 Tc. Through its 6 Cl, Tc1 shares corners with 6 Hg. Through its 6 Cl, Tc2 shares faces with 2 Hg. That count leaves out Cs.", "The crystal's strongest bonds, judged by their lengths, formed layers before its relaxation, and now form a three-dimensional network. A bond that joins them, Hg–Cl, has shortened from 3.78 to 3.39 Å."], "on_the_method": {"known_error": "On compounds with a large volume per atom in our tests, it missed measured formation enthalpies by 0.06 eV per atom and volumes by 1.7% on average. Its competing phases and elements may have used any of our builds. Put on one zero, their energies agreed within 0.13 meV per atom in nine of ten, but about one magnetic run in fifty ended in another state."}}, "run_times": {"relaxation_and_ground_state": ["The learned potential PET-MAD, first guess at the structure, which DFT may not use (20 atoms): 16 s on 4 vCPUs (AMD EPYC).", "r²SCAN+rVV10 single point, 4 runs (20 atoms, 16 k-points): from 6 s (light settings) to 12 s (spin-polarised) on 4 vCPUs (AMD EPYC), summing to 35 s.", "r²SCAN+rVV10 single point, 14 runs (spin-polarised, light settings): from 7 s (40 atoms, 8 k-points) to 28 s (80 atoms, 8 k-points) on 16 vCPUs (AMD EPYC), summing to 2.9 min.", "r²SCAN+rVV10 relaxation, 3 runs (spin-polarised): from 8 s (20 atoms, 64 k-points, 2 steps) to 21 s (40 atoms, 32 k-points, 2 steps) on 16 vCPUs (AMD EPYC), summing to 40 s.", "r²SCAN+rVV10 single point with band energies, 3 runs (40 atoms, spin-polarised): from 15 s (9 k-points, bands at 11 k-points) to 59 s (32 k-points, bands at 38 k-points) on 16 vCPUs (AMD EPYC), summing to 1.9 min.", "r²SCAN+rVV10+SOC single point with band energies (40 atoms, 9 k-points, bands at 11 k-points): 63 s on 16 vCPUs (AMD EPYC).", "Together these used 1.8 vCPU-hours."]}}